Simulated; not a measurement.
{"formula": "Ca12MgCu6", "space_group": "Im-3", "property": "electric field gradients and quadrupole couplings", "method": {"name": "r²SCAN", "program": "dft", "known_error": "In our tests on 74 crystals, 83 quadrupole couplings of various elements lay typically 10% from the measured ones, and within 25% four times in five, though small ones can be far off."}, "notes": ["The gradients are for atoms at rest. Vzz is the tensor's principal value of largest size. A coupling is the size of eQVzz/h, for the isotope's tabulated quadrupole moment Q (Stone, IAEA, INDC(NDS)-0833, 2021)."], "caution": "Some of these results are doubtful; see the notes after them.", "structure": {"cell": {"a": 10.405}, "sites": [["Ca", "24g", 0, 0.184, 0.3053], ["Mg", "2a", 0, 0, 0], ["Cu", "12e", 0.114, 0, 0.5]], "relaxed_in": "r²SCAN", "starting_structure": "a calculated one from the Alexandria database"}, "values": {"sites": {"Ca": {"Vzz_1e21_V_per_m2": 1.35, "asymmetry": 0.62, "isotope": "43Ca", "quadrupole_coupling_size_MHz": 1.34, "highest_NQR_line_MHz": 0.275}, "Mg": {"Vzz_1e21_V_per_m2": 0.0}, "Cu": {"Vzz_1e21_V_per_m2": 3.32, "asymmetry": 0.22, "Vzz_axis": "along ⟨100⟩", "isotope": "63Cu", "quadrupole_coupling_size_MHz": 17.6, "highest_NQR_line_MHz": 8.89}}}, "ground_state": {"method": "r²SCAN", "program": "dft", "energy_above_hull_meV_per_atom": 38, "magnetic_order": "none"}, "notes_on_the_results": {"notes": ["By Löwdin's projections, Cu's d orbitals hold 9.79 electrons, and dxy + dx²−y² − (dxz + dyz)/2 − dz² is 0.00, with z along the axis of Vzz. These counts move charge from anions to cations, so they compare only between sites with like neighbours, and to about 0.03 electron. A positive imbalance makes Vzz more positive, but uneven p orbitals, which aren't counted, often outweigh it.", "At Ca, a coarser mesh of k-points may change the gradient by up to a quarter, or by 0.04 × 10²¹ V/m² where it is small."]}, "run_times": {"this_property": ["r²SCAN single point with electric field gradients, 2 runs (19 atoms): 11 s (7×7×7 k-mesh) and 11 s (6×6×6 k-mesh) on 16 vCPUs (AMD EPYC).", "r²SCAN single point (19 atoms, 6×6×6 k-mesh): 13 s on 16 vCPUs (AMD EPYC).", "Together these used 9.3 vCPU-minutes."]}}